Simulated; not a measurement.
{"film": "amorphous InGaZnO₄ (cooled at 3 K/ps)", "defect": "an oxygen vacancy", "method": "Plane-wave PAW DFT in VASP 6.6.1, with the potentials In_d, Ga_d_GW, Zn, O and H, at 450 eV, in a periodic amorphous cell of about 72 metal atoms, made self-consistent at the one k-point (¼, ¼, ¼). Each run begins with a rough one in PBEsol, which in a charged cell gives a BRMIX warning, as it starts from neutral atoms. Every run is a single point at a structure that r²SCAN relaxed in our DFT code, in a cell that a learned potential had quenched. A defect's structure is a minimum from a search about one site. It needn't be the lowest there, nor its charge the stable one. The cell has one defect for about 100 O, and a uniform background cancels any charge. Its O are matched to the perfect film's by the least movement, which also names any vacant site, and a distance from the defect is from the nearest of that site and its H. The O K edge is the absorption of X-rays by one O's 1s electron, in the dipole approximation, as the mean of three polarisations. The cell is made self-consistent, without spin, with a whole 1s electron or half of one taken from that O and from the cell, in the meta-GGA r²SCAN or LAK. With that density held, the empty levels are found at four special k-points. A line's energy is its level, plus the cost in total energy of the whole hole in the same functional, plus one constant for each method, which puts crystalline ZnO's highest peak at 537.6 eV, the median of seven published spectra, which span 1.1 eV. Lines are Gaussians, 1 eV wide at half height, and there are no vibrations or excitations of a second electron. Everything is for 528 to 548 eV. The edge is where the cross-section first reaches 0.25 Mb, the mean energy is weighted by it, and a peak is a maximum that stands out by 3% of the highest. An initial-state shift is the depth of r²SCAN's 1s level with no hole, less the mean in the perfect cell. For that, the levels of the half of the atoms that lie furthest from the defect are aligned with the perfect cell's. The O is the hydroxyl's, or at a vacancy the one within 4 Å whose level the vacancy changes most, up or down. It's compared with the O at the same site of the perfect film. A film's spectrum would be the mean over all its O. The initial-state shifts aren't corrected for the charged defect's periodic images or background. In, Ga and Zn count as bonded to O within 2.65, 2.35 and 2.5 Å, and to H within 2.45, 2.2 and 2.25, and H to O within 1.3.", "film's_making": "The film is modelled by 8 cubic, periodic and stoichiometric cells of 168 atoms, with no surface and no hydrogen of their own. A learned potential cooled each from a melt, at 3 K/ps from 1,900 to 700 K, at no pressure. r²SCAN relaxed the cells to zero pressure, though a cube keeps a shear stress of about 1 GPa, and aged them: it put a vacancy (neutral, and +2) or a proton at each O, or a hydride beside each metal atom, relaxed, undid that and relaxed again, and kept any form that was over 0.04 eV lower with no O–O or metal–metal bond. A wider search can still find lower ones. A sputtered or ALD film isn't made so, and its structure may differ.", "known_errors": "At three sites in r²SCAN with a whole hole, a 3×3×3 mesh in place of the four k-points changed the cross-section by 1% on average, and moved the edge and peaks by at most 0.1 eV, though a faint peak can come or go. No larger cell was tried, and no second code has repeated a spectrum.", "lab_check": "Six measured peaks of crystalline β-Ga₂O₃, In₂O₃ and Mg(OH)₂ were compared with our nearest ones. On the scale that we had fixed beforehand, from the highest peaks of ZnO and MgO, r²SCAN's with a whole hole were 1.0 eV off on average, or 30% of the peaks' spacing, which misses our bar of 15%. That matched different peaks of MgO, so after seeing the spectra we set the scale here on ZnO alone. On it the miss is 0.5 eV (15%) with a whole hole in either functional, which is no fresh test. Half a hole does as well on the oxides, but gives no separate first peak in the hydroxide. The heights weren't checked, and we found no measured spectrum of a film like these or of a defect.", "series": "O K edges: oxygen vacancies in amorphous InGaZnO₄ (cooled at 3 K/ps)", "cell": {"name": "cell 8, site 166", "atoms_with_no_defect": "In24 Ga24 Zn24 O96", "side_Å": 12.8, "film's_density_g/cm³": 5.88}, "charge": "+2", "metals_about_the_vacant_site_in_the_perfect_film": "In3", "atoms_within_4_Å_of_the_defect_or_described_below,_by_their_numbers_in_this_cell,_xyz_in_Å": "the vacant site: 0.00 0.00 0.00; O 155: -0.18 -0.17 -1.64; In 12: -1.31 -1.37 -0.22; O 130: 1.09 1.90 0.49; In 16: 1.66 0.79 -1.36; In 8: -0.85 1.59 1.47; O 157: -2.11 -0.03 1.29; O 153: 0.33 -2.74 0.30; O 127: 1.83 -0.98 2.04; Ga 37: 2.23 0.87 1.74; O 72: -1.73 2.60 -0.35; O 165: 3.17 0.44 0.12; O 88: 0.65 1.15 2.95; O 90: -2.82 -0.40 -1.70; Ga 39: -1.41 -0.89 -3.04; Ga 34: 1.94 -2.62 1.20; Ga 27: 0.64 -0.62 3.49; O 146: -1.33 -2.59 -2.28; O 163: 1.11 2.64 -2.34; Ga 24: -0.58 3.32 -1.64; O 113: 2.66 -0.53 -2.69; O 139: -0.99 -1.30 3.55; In 23: -3.14 1.69 -1.61; O 137: -2.32 -3.23 0.24", "O": "atom 130", "is": "the most changed O within 4 Å", "neighbours_(and_how_many_O_each_metal_has)": "Ga at 1.90 Å (4 O), Ga at 1.98 Å (5 O), In at 2.20 Å (5 O), In at 2.23 Å (5 O)", "from_the_defect_Å": 2.24, "in_the_perfect_film": "Ga at 1.81 Å (4 O), Ga at 1.94 Å (5 O), In at 2.29 Å (6 O), In at 2.29 Å (6 O)", "moved_from_there_Å": 0.26, "initial-state_shift_in_r²SCAN_eV": 0.79, "of_which_the_change_from_the_perfect_film_eV": 1.03, "absorption_in_the_perfect_film": {"cross-section_in_Mb_at_every_0.5_eV_from_528_eV": {"r²SCAN, whole hole": "0.00 0.00 0.00 0.00 0.00 0.00 0.01 0.04 0.12 0.22 0.38 0.63 0.82 0.85 0.82 0.83 0.80 0.80 0.85 0.97 1.00 0.93 0.87 0.79 0.66 0.54 0.53 0.54 0.50 0.44 0.38 0.34 0.32 0.33 0.34 0.33 0.32 0.32 0.36 0.41 0.41", "r²SCAN, half a hole": "0.00 0.00 0.00 0.00 0.00 0.01 0.04 0.09 0.15 0.25 0.41 0.55 0.64 0.73 0.80 0.78 0.77 0.82 0.94 1.06 1.11 1.12 1.12 1.06 0.85 0.75 0.76 0.72 0.65 0.56 0.48 0.42 0.42 0.42 0.40 0.37 0.36 0.39 0.45 0.47 0.46", "LAK, whole hole": "0.00 0.00 0.00 0.00 0.00 0.00 0.01 0.05 0.13 0.23 0.40 0.63 0.78 0.80 0.79 0.81 0.79 0.78 0.82 0.94 0.96 0.89 0.82 0.75 0.64 0.52 0.51 0.52 0.48 0.43 0.37 0.34 0.32 0.32 0.33 0.32 0.32 0.32 0.35 0.40 0.40"}, "peaks_in_eV_(and_Mb)": {"r²SCAN, whole hole": "534.3 (0.86), 537.8 (1.01)", "r²SCAN, half a hole": "535.1 (0.80), 539.0 (1.12)", "LAK, whole hole": "535.5 (0.81), 537.8 (0.97)"}, "edge_eV": {"r²SCAN, whole hole": 532.61, "r²SCAN, half a hole": 532.51, "LAK, whole hole": 532.57}, "mean_energy_eV": {"r²SCAN, whole hole": 538.97, "r²SCAN, half a hole": 539.33, "LAK, whole hole": 538.96}}, "absorption_with_the_defect": {"cross-section_in_Mb_at_every_0.5_eV_from_528_eV": {"r²SCAN, whole hole": "0.00 0.00 0.00 0.00 0.00 0.00 0.00 0.01 0.06 0.20 0.46 0.71 0.92 1.08 1.17 1.07 0.90 0.85 0.86 0.88 0.91 0.87 0.68 0.55 0.54 0.54 0.48 0.42 0.42 0.41 0.37 0.34 0.33 0.31 0.30 0.30 0.30 0.30 0.31 0.33 0.36", "r²SCAN, half a hole": "0.00 0.00 0.00 0.00 0.00 0.00 0.01 0.04 0.12 0.26 0.43 0.59 0.70 0.92 1.17 1.14 0.97 0.97 1.02 1.06 1.19 1.11 0.88 0.79 0.80 0.73 0.60 0.56 0.56 0.50 0.44 0.42 0.39 0.37 0.35 0.35 0.34 0.34 0.35 0.37 0.43", "LAK, whole hole": "0.00 0.00 0.00 0.00 0.00 0.00 0.00 0.01 0.07 0.22 0.47 0.70 0.89 1.04 1.14 1.02 0.87 0.84 0.84 0.83 0.86 0.84 0.66 0.52 0.51 0.52 0.47 0.40 0.40 0.40 0.36 0.34 0.33 0.31 0.29 0.29 0.30 0.30 0.31 0.32 0.36"}, "peaks_in_eV_(and_Mb)": {"r²SCAN, whole hole": "535.0 (1.17), 538.1 (0.92)", "r²SCAN, half a hole": "535.2 (1.19), 538.1 (1.19)", "LAK, whole hole": "535.0 (1.14), 538.2 (0.88)"}, "edge_eV": {"r²SCAN, whole hole": 532.61, "r²SCAN, half a hole": 532.47, "LAK, whole hole": 532.57}, "mean_energy_eV": {"r²SCAN, whole hole": 538.58, "r²SCAN, half a hole": 538.89, "LAK, whole hole": 538.57}}, "change_from_the_perfect_film_eV": {"edge": {"r²SCAN, whole hole": 0.0, "r²SCAN, half a hole": -0.04, "LAK, whole hole": -0.01}, "mean energy": {"r²SCAN, whole hole": -0.39, "r²SCAN, half a hole": -0.45, "LAK, whole hole": -0.39}}, "run_times": ["r²SCAN ground state, with core levels and field gradients, in VASP, 2 runs (167 to 168 atoms): 799 to 847 s each on 16 vCPUs (AMD EPYC, Intel Xeon).", "r²SCAN single point with a core hole, and its absorption at that density, in VASP, 2 runs (167 to 168 atoms): 1,860 to 1,981 s each on 16 vCPUs (Intel Xeon).", "r²SCAN single point with half a core hole, and its absorption at that density, in VASP, 2 runs (167 to 168 atoms): 1,487 to 2,839 s each on 16 vCPUs (AMD EPYC).", "LAK single point with a core hole, and its absorption at that density, in VASP, 2 runs (167 to 168 atoms): 1,832 to 2,162 s each on 16 vCPUs (AMD EPYC, Intel Xeon).", "LAK ground state, with core levels and field gradients, in VASP, 2 runs (167 to 168 atoms): 767 to 1,337 s each on 16 vCPUs (AMD EPYC)."]}